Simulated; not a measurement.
{"material": "amorphous SiO₂/largely crystalline HfO₂ with an oxide layer of 75% Nb and 25% Dy", "family": "dipole layers between amorphous silica and largely crystalline hafnia", "design": {"dopant": "Dy", "codopant": "Nb", "share": 75}, "added_cations_1e14_per_cm2": {"Dy": 1.81, "Nb": 5.44}, "method": "Learned potentials made this structure. NEP89 quenched the two films, and PET-MAD relaxed them, and then, with every mass set to 25 u, melted the middle of the stack at 5000 K, held it at 3200 K for 4.5 ps, cooled it to 1400 K in 9 ps and then to 100 K, and relaxed it. r²SCAN in our DFT code at 500 eV (PAW, Γ point, dipole correction) then relaxed it for up to 12 steps, towards 0.12 eV/Å. Atoms tagged 0 stayed where the potentials put them, and those tagged 2 moved as one body. The undoped stacks' and crystalline oxides' values were calculated beforehand in our DFT code, with the same PAW files. A threshold shift is the vacuum step of a blank, which is the same stack with a layer of HfO₂, less this stack's. The learned potential is poor for open 4f shells, so it melted Y in place of Dy, and only the DFT relaxation tells the two apart. There Dy is trivalent, with its 4f electrons held in the core, so their levels are left out of the gap.", "check_against_measurements": "This method missed its check: for six elements, differences between mean shifts were 0.32 V off, where 0.25 was allowed and predicting no change gives 0.44. That supports a large change's direction, and not its size. The other quantities are unchecked. Measured with Dy alone, in other stacks: about −0.25 V from a 1 nm cap, of which an unknown share reached the interface (Van Elshocht et al., Journal of Vacuum Science and Technology B 27, 209, 2009). No measured shift was compared for Nb.", "limits": "There is no silicon channel, gate metal or fixed charge, and the layer was put at the interface by hand. The potentials have no explicit long-range electrostatics. PET-MAD's energies favour large dipoles more than r²SCAN's do, so it probably exaggerates differences between layers. The slab's free faces can set its gap. The melt's height is fixed by an assumed volume for each oxide, which the added thickness mostly repeats.", "note": "This is one small glass. Its step scatters from glass to glass by 0.6 to 1.2 V, depending on the layer, so only the mean of many is a prediction. A state's shares are as our DFT code divides it among the atoms, and another division would give other shares.", "caution": "Some of these results are doubtful; see the notes after them.", "zero_of_the_shifts": "The blank only adds HfO₂ to HfO₂, which should shift nothing, yet its vacuum step lies 0.26 ± 0.05 V from that of the stack with no layer, for an unknown cause. So the zero of these shifts is unsure by about that much, and those from the blank were mostly more negative than the measured ones. This layer's mean shift is negative from the blank and positive from the stack with no layer, so the calculation doesn't show which way it moves a threshold.", "threshold_shift_of_all_cells_V": {"mean": -0.151, "standard_error": 0.07, "cells": 128, "mean_from_the_stack_with_no_layer": 0.113}, "r2SCAN": {"vacuum_step_hafnia_less_silica_eV": -1.831, "slab_gap_eV": 2.882, "highest_filled_state_shares": {"O": 0.93, "Si": 0.0, "Hf": 0.05, "Nb": 0.01, "Dy": 0.01}, "lowest_empty_state_shares": {"O": 0.31, "Si": 0.0, "Hf": 0.05, "Nb": 0.64, "Dy": 0.0}, "threshold_shift_V": 0.541, "largest_force_left_eV_per_angstrom": 0.101, "dopants": {"Dy": {"effective_coordination_number": 5.58, "oxygen_bond_angstrom": 2.299, "share_of_its_oxygens_on_Si": 0.0, "share_of_its_oxygens_on_Hf": 0.64}, "Nb": {"effective_coordination_number": 4.77, "oxygen_bond_angstrom": 1.934, "share_of_its_oxygens_on_Si": 0.27, "share_of_its_oxygens_on_Hf": 0.46}}, "Si_O_Si_bridges": 44, "oxygens_on_one_Si": 8, "O_O_bonds": 0}, "structure_from_the_learned_potentials": {"cell_angstrom": [10.5, 10.5, 30.0], "elements": "O O O Si O Si Si Si Si O O O Si O O Si O O Si O Si O O Si O Si O Si O Si O O O O O Si O O Si O Si O O O O O O Si O O O O O O O Si O Si Si Si Si O Si O O O O O Si O O O O Hf O Hf Hf O O O O O O O O O Hf Hf O O O Hf O Hf O O O O Hf O Hf O O O Hf O Hf Hf O O O O Hf Hf Hf O Hf Hf O Hf O O O Hf Hf Hf O O O Hf O Hf O O O O O O O O Hf O O O Nb O O O Dy O O Nb Nb O O O O O O Nb O O O O Nb O Dy Nb O O", "tags": "10100111100101111100001100001000111111010101001000010001111010110101010022122122122221112121112222212211211121221221111211112212122111212111122211111111111111111111111111", "positions_angstrom": [[2.869, 5.256, 10.319], [8.64, 5.703, 7.71], [2.1, 9.769, 9.337], [5.654, 4.928, 6.9], [6.681, 10.021, 9.01], [5.938, 0.928, 9.298], [0.391, 4.289, 11.948], [2.52, 6.279, 11.553], [1.601, 4.803, 9.392], [6.353, 4.644, 8.347], [8.553, 8.902, 7.592], [0.687, 2.773, 12.388], [1.719, 0.686, 8.691], [8.142, 1.03, 12.161], [7.433, 6.354, 11.978], [9.148, 10.355, 11.614], [4.724, 0.348, 10.224], [0.182, 0.26, 11.961], [2.967, 1.622, 6.122], [2.766, 3.223, 5.811], [8.082, 9.222, 9.089], [2.188, 3.916, 8.18], [7.867, 7.838, 9.901], [1.26, 1.453, 11.622], [8.873, 7.211, 5.563], [7.969, 4.474, 8.557], [9.904, 9.843, 5.551], [2.728, 4.519, 6.764], [9.433, 4.745, 12.442], [0.227, 0.651, 6.092], [0.451, 7.987, 6.932], [4.494, 1.259, 5.628], [7.102, 3.603, 12.265], [9.064, 10.177, 9.979], [8.242, 4.588, 10.118], [2.718, 8.311, 9.543], [1.365, 1.601, 9.986], [6.166, 8.786, 11.656], [8.563, 2.838, 6.169], [2.777, 1.35, 12.172], [8.208, 5.837, 6.139], [6.654, 1.981, 10.293], [2.876, 1.287, 7.716], [5.554, 1.501, 12.791], [8.455, 3.114, 7.783], [5.592, 3.574, 6.035], [1.419, 5.46, 12.443], [9.53, 8.482, 6.378], [0.432, 0.506, 7.708], [6.58, 5.996, 6.092], [1.726, 0.815, 5.43], [1.915, 7.593, 10.772], [4.114, 5.325, 7.026], [0.811, 6.047, 8.719], [7.326, 1.817, 5.754], [7.543, 7.904, 11.499], [3.837, 9.516, 12.317], [1.124, 1.008, 15.624], [4.8, 9.416, 11.009], [1.43, 6.865, 7.467], [6.844, 2.017, 11.929], [1.761, 5.754, 6.316], [8.001, 4.838, 11.704], [0.47, 4.17, 10.326], [8.563, 4.352, 5.483], [3.754, 6.75, 12.461], [5.712, 1.647, 7.867], [4.277, 8.325, 9.951], [5.797, 2.002, 6.296], [8.678, 8.876, 12.196], [2.737, 7.598, 8.097], [9.898, 2.016, 5.788], [8.254, 3.017, 22.757], [9.728, 10.016, 24.141], [0.763, 4.793, 17.194], [9.73, 3.016, 24.142], [1.891, 8.266, 23.038], [5.006, 6.309, 18.874], [0.524, 4.764, 24.509], [3.004, 6.516, 22.754], [7.495, 1.278, 20.968], [5.725, 6.518, 22.56], [8.583, 1.268, 24.57], [3.332, 4.766, 24.568], [8.252, 6.519, 22.758], [9.928, 4.705, 20.574], [3.648, 3.046, 20.584], [1.086, 8.333, 19.129], [0.523, 8.267, 24.512], [8.818, 4.651, 16.269], [5.724, 10.016, 22.56], [3.915, 9.846, 20.561], [10.319, 6.528, 19.001], [8.925, 6.581, 20.529], [0.477, 3.016, 22.554], [5.772, 1.266, 24.517], [3.006, 3.016, 22.753], [8.583, 8.268, 24.57], [4.478, 3.015, 24.144], [4.66, 1.259, 20.608], [7.141, 1.268, 23.045], [3.331, 1.267, 24.567], [5.184, 1.462, 17.298], [0.405, 2.484, 15.324], [7.143, 4.767, 23.044], [2.39, 10.112, 19.181], [3.669, 6.471, 20.598], [8.871, 10.084, 20.46], [0.475, 10.015, 22.555], [2.423, 2.917, 18.911], [0.475, 6.517, 22.555], [8.584, 4.769, 24.569], [6.3, 8.031, 18.908], [7.139, 8.268, 23.047], [1.893, 4.765, 23.038], [8.179, 8.347, 17.495], [0.976, 4.772, 19.22], [8.864, 10.355, 17.009], [4.739, 4.761, 20.888], [4.475, 10.016, 24.145], [10.005, 8.383, 20.525], [10.369, 2.918, 18.761], [4.965, 3.185, 18.988], [6.243, 4.726, 19.463], [1.892, 1.267, 23.038], [9.728, 6.517, 24.141], [7.531, 8.336, 20.765], [5.772, 4.766, 24.514], [2.097, 1.45, 20.906], [4.476, 6.515, 24.144], [5.727, 3.016, 22.56], [6.138, 1.333, 19.117], [7.501, 4.74, 21.023], [4.857, 8.084, 20.563], [3.33, 8.266, 24.566], [2.341, 8.225, 20.906], [0.523, 1.267, 24.509], [3.843, 4.412, 16.814], [2.411, 6.426, 19.017], [5.349, 9.897, 19.068], [8.861, 2.966, 20.507], [3.003, 10.017, 22.754], [8.252, 10.017, 22.757], [5.771, 8.266, 24.519], [1.169, 1.229, 19.256], [3.183, 7.438, 15.072], [7.57, 6.306, 19.045], [8.55, 7.245, 15.155], [3.509, 6.576, 17.03], [7.536, 9.974, 15.524], [4.55, 9.885, 14.605], [3.88, 0.882, 13.676], [9.895, 3.305, 16.71], [0.003, 10.408, 15.932], [8.732, 1.845, 16.914], [1.214, 7.848, 17.23], [10.075, 1.274, 20.541], [5.953, 7.51, 14.231], [10.413, 10.171, 18.702], [7.099, 8.193, 15.657], [3.868, 2.25, 15.121], [7.496, 3.081, 19.054], [2.11, 0.504, 14.492], [2.216, 4.695, 20.916], [4.253, 8.093, 13.784], [7.816, 0.076, 18.816], [9.883, 6.65, 16.776], [3.733, 2.572, 16.964], [5.632, 7.798, 16.962], [1.94, 1.394, 17.061]]}, "structure_after_r2SCAN": {"cell_angstrom": [10.5, 10.5, 30.0], "elements": "O O O Si O Si Si Si Si O O O Si O O Si O O Si O Si O O Si O Si O Si O Si O O O O O Si O O Si O Si O O O O O O Si O O O O O O O Si O Si Si Si Si O Si O O O O O Si O O O O Hf O Hf Hf O O O O O O O O O Hf Hf O O O Hf O Hf O O O O Hf O Hf O O O Hf O Hf Hf O O O O Hf Hf Hf O Hf Hf O Hf O O O Hf Hf Hf O O O Hf O Hf O O O O O O O O Hf O O O Nb O O O Dy O O Nb Nb O O O O O O Nb O O O O Nb O Dy Nb O O", "tags": "10100111100101111100001100001000111111010101001000010001111010110101010022122122122221112121112222212211211121221221111211112212122111212111122211111111111111111111111111", "positions_angstrom": [[2.918, 5.27, 10.293], [8.64, 5.703, 7.71], [2.106, 9.765, 9.337], [5.654, 4.928, 6.9], [6.681, 10.021, 9.01], [5.949, 0.934, 9.297], [0.481, 4.278, 11.953], [2.615, 6.273, 11.554], [1.634, 4.82, 9.387], [6.353, 4.644, 8.347], [8.553, 8.902, 7.592], [0.762, 2.761, 12.402], [1.719, 0.686, 8.691], [8.205, 1.012, 12.142], [7.515, 6.321, 11.954], [9.198, 10.33, 11.602], [4.765, 0.343, 10.263], [0.228, 0.231, 11.969], [2.967, 1.622, 6.122], [2.766, 3.223, 5.811], [8.082, 9.222, 9.089], [2.188, 3.916, 8.18], [7.871, 7.836, 9.892], [1.315, 1.422, 11.647], [8.873, 7.211, 5.563], [7.969, 4.474, 8.557], [9.904, 9.843, 5.551], [2.728, 4.519, 6.764], [9.522, 4.747, 12.432], [0.227, 0.651, 6.092], [0.451, 7.987, 6.932], [4.494, 1.259, 5.628], [7.2, 3.577, 12.274], [9.087, 10.157, 9.974], [8.292, 4.558, 10.11], [2.74, 8.312, 9.538], [1.42, 1.587, 10.015], [6.175, 8.696, 11.686], [8.563, 2.838, 6.169], [2.802, 1.276, 12.27], [8.208, 5.837, 6.139], [6.693, 1.978, 10.282], [2.876, 1.287, 7.716], [5.648, 1.476, 12.773], [8.455, 3.114, 7.783], [5.592, 3.574, 6.035], [1.53, 5.433, 12.458], [9.53, 8.482, 6.378], [0.432, 0.506, 7.708], [6.58, 5.996, 6.092], [1.726, 0.815, 5.43], [1.983, 7.589, 10.796], [4.114, 5.325, 7.026], [0.811, 6.047, 8.719], [7.326, 1.817, 5.754], [7.592, 7.872, 11.491], [3.905, 9.451, 12.331], [1.464, 0.595, 15.713], [4.84, 9.384, 10.999], [1.43, 6.865, 7.467], [6.924, 2.007, 11.906], [1.761, 5.754, 6.316], [8.089, 4.812, 11.694], [0.535, 4.167, 10.34], [8.563, 4.352, 5.483], [3.886, 6.712, 12.431], [5.712, 1.647, 7.867], [4.31, 8.332, 9.914], [5.797, 2.002, 6.296], [8.712, 8.856, 12.188], [2.737, 7.598, 8.097], [9.898, 2.016, 5.788], [8.777, 2.611, 22.794], [10.25, 9.61, 24.178], [1.164, 4.353, 17.232], [10.252, 2.61, 24.178], [2.413, 7.86, 23.075], [5.45, 5.93, 18.916], [1.046, 4.358, 24.546], [3.526, 6.11, 22.79], [7.993, 0.873, 21.001], [6.247, 6.112, 22.597], [9.105, 0.861, 24.607], [3.854, 4.36, 24.605], [8.775, 6.113, 22.794], [10.406, 4.306, 20.609], [4.115, 2.653, 20.619], [1.534, 7.908, 19.161], [1.046, 7.861, 24.549], [9.192, 4.243, 16.409], [6.246, 9.61, 22.597], [4.362, 9.457, 20.573], [10.752, 6.127, 19.014], [9.383, 6.172, 20.555], [1.0, 2.609, 22.59], [6.294, 0.86, 24.554], [3.528, 2.61, 22.79], [9.106, 7.862, 24.607], [5.0, 2.609, 24.18], [5.149, 0.858, 20.633], [7.663, 0.861, 23.082], [3.853, 0.861, 24.604], [5.502, 1.101, 17.335], [0.724, 2.046, 15.386], [7.665, 4.361, 23.08], [2.823, 9.697, 19.194], [4.14, 6.08, 20.625], [9.319, 9.663, 20.491], [0.997, 9.609, 22.591], [2.854, 2.523, 18.96], [0.998, 6.111, 22.592], [9.106, 4.363, 24.606], [6.754, 7.64, 18.928], [7.661, 7.862, 23.084], [2.415, 4.358, 23.075], [8.642, 7.906, 17.505], [1.434, 4.374, 19.248], [9.257, 9.915, 17.055], [5.216, 4.374, 20.949], [4.997, 9.61, 24.181], [10.475, 7.964, 20.576], [10.79, 2.506, 18.823], [5.416, 2.805, 19.05], [6.692, 4.338, 19.512], [2.414, 0.86, 23.074], [10.251, 6.111, 24.178], [8.001, 7.938, 20.808], [6.295, 4.359, 24.551], [2.602, 1.014, 20.932], [4.998, 6.109, 24.181], [6.249, 2.609, 22.596], [6.555, 0.934, 19.106], [7.982, 4.333, 21.052], [5.327, 7.703, 20.615], [3.853, 7.86, 24.603], [2.811, 7.824, 20.933], [1.045, 0.861, 24.546], [4.23, 4.08, 16.912], [2.852, 6.021, 19.059], [5.75, 9.494, 19.056], [9.313, 2.56, 20.534], [3.525, 9.61, 22.791], [8.774, 9.611, 22.794], [6.293, 7.86, 24.556], [1.604, 0.801, 19.3], [3.668, 7.258, 15.118], [8.011, 5.917, 19.099], [8.933, 6.785, 15.154], [3.93, 6.25, 17.042], [7.949, 9.558, 15.568], [4.923, 9.744, 14.501], [4.049, 0.703, 13.627], [10.264, 2.876, 16.806], [0.399, 9.94, 16.006], [9.111, 1.407, 17.023], [1.7, 7.401, 17.26], [10.56, 0.858, 20.589], [6.313, 7.364, 14.182], [10.84, 9.745, 18.755], [7.507, 7.772, 15.64], [4.064, 1.982, 15.178], [7.934, 2.679, 19.1], [2.436, 0.113, 14.565], [2.696, 4.291, 20.945], [4.59, 7.974, 13.761], [8.21, -0.394, 18.868], [10.313, 6.231, 16.78], [4.07, 2.244, 17.012], [6.086, 7.377, 16.981], [2.261, 1.012, 17.151]]}, "notes_on_the_results": {"known_limit": "Where our DFT code holds a lanthanide's 4f shell in the core, it uses pslibrary's PAW files with an added f projector. That projector was set by agreement with VASP, so a repeat in VASP isn't wholly independent. "}, "run_times": ["melt and quench of 2 cells with the learned potential PET-MAD, 64 runs (170 atoms): 2,602 to 6,623 s each on 4 vCPUs (AMD EPYC, Intel Xeon).", "r²SCAN relaxation in our DFT code, 128 runs (170 atoms): 112 to 731 s each on 16 vCPUs (AMD EPYC, Intel Xeon).", "HSE06 single point in our DFT code, 4 runs (170 atoms): 587 to 910 s each on 16 vCPUs (AMD EPYC, Intel Xeon)."]}